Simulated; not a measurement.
{"material": "amorphous In₆₂Zn₃₈ oxide", "family": "amorphous oxide semiconductors", "design": {"base": "Zn", "second": "In", "second_percent": 62, "third": null, "third_percent": 0, "fourth": null, "fourth_percent": 0}, "nominal_atomic_percent": {"In": 26.84, "O": 56.71, "Zn": 16.45}, "method": "One cell of this glass, which learned potentials quenched from the melt and DFT then relaxed. One cell's values scatter about the glass's. Springs kept the hot anions from pairing. So fast a quench leaves more disorder than a real glass has, and the composition may really crystallise or unmix. VASP then calculated the cells in r²SCAN+rVV10 at one k-point, without spin. A cell counts as relaxed if no force is over 0.15 eV/Å. A learned potential proposes how the ions follow a strain or a field, and directions in which it slides are pinned. That can leave one cell's modulus a fifth too high. The moduli are Voigt's averages, an upper bound. Neighbours are counted within 1.32 times the cation's usual distance to its three nearest anions, and their means are over the cations. The mean bond length averages each kind of bond's median. The formation energy is from the elements' crystals and molecules, whose runs had their own cutoff and k-meshes, with no correction. The electrons' responses are plain r²SCAN's. ε∞ is from our DFT code, by perturbation theory on a 3×3×3 mesh, with the cells as VASP had relaxed them. The ions' part of κ is VASP's, with Born charges from a finite field at one k-point. The spectrum is VASP's, of independent electrons on a 3×3×3 mesh, with the empty bands raised by HSE06's shift. Tauc's line is fitted where α is 30,000 to 200,000 per cm, and no gap is given where it ends well below the cells' lowest transitions. The index is at 633 nm, from our DFT code's ε∞, with that spectrum's dispersion.", "check_against_measurements": {"summary": "Against measurements on dense films and bulk glasses of oxides and oxynitrides, this method's mean error, and its root-mean-square error in a change, were: density 1% low and 5% (45 cases); Young's modulus 18% low and 21% (29 cases); index 1% high and 3% (34 cases); dielectric constant κ 3% low and 37% (76 cases); Tauc gap 13% low and 23% (31 cases, and 1 with no value). Over amorphous materials of all sorts, they were 1% high and 2% for 50 bond lengths, and 1% high and 13% for 53 coordination numbers. No formation energy or thermal conductivity was compared. Those cases had ε∞ from VASP's finite field at one k-point, so the index and κ with our DFT code's ε∞ haven't been compared with measurements.", "properties": {"density": {"bar": "met", "least_change_taken_as_resolved": "12%"}, "Young's modulus": {"bar": "missed, with an error in a change of 21% (23% among films), against a bar of 11% and 64% for predicting no change", "least_change_taken_as_resolved": "26%"}, "refractive index": {"bar": "missed, with an error in a change of 4.1% among films, against a bar of 3.5% and 19% for predicting no change", "least_change_taken_as_resolved": "7%"}, "dielectric constant κ": {"bar": "missed, with an error in a change of 37% (45% among films), against a bar of 15% and 90% for predicting no change", "least_change_taken_as_resolved": "57%"}, "mean bond length": {"bar": "missed, with an error in a change of 2.7% among films, against a bar of 2% and 22% for predicting no change", "least_change_taken_as_resolved": "4%"}, "mean coordination number": {"bar": "missed, with an error in a change of 13% (15% among films), against a bar of 10% and 69% for predicting no change", "least_change_taken_as_resolved": "17%"}}}, "atoms_in_the_cell": {"In": 26, "O": 55, "Zn": 16}, "density_g_per_cm3": 6.354, "youngs_modulus_gpa": 107.962, "mean_coordination": 4.905, "mean_bond_length_angstrom": 2.101, "formation_energy_ev_per_atom": -1.7, "static_dielectric_constant": 14.562, "refractive_index": 2.195, "bulk_modulus_gpa": 103.48, "shear_modulus_gpa": 40.706, "electronic_dielectric_constant": 4.438, "hse06_gap_between_levels_at_gamma_ev": 2.233, "failures": [], "structure_from_the_learned_potential": {"cubic_cell_side_angstrom": 10.88, "positions_angstrom": {"In": [[6.297, 9.085, 5.965], [5.898, 5.05, 0.104], [9.664, 3.03, 7.587], [0.111, 8.461, 2.037], [5.963, 6.581, 3.416], [4.205, 6.695, 6.316], [1.509, 4.789, 6.907], [2.387, 9.514, 10.82], [9.758, 8.936, 7.648], [8.332, 7.942, 10.753], [6.635, 3.862, 5.367], [5.047, 9.009, 9.178], [8.856, 6.171, 5.496], [8.96, 5.614, 2.217], [1.836, 3.307, 9.881], [3.637, 3.516, 1.83], [10.36, 5.655, 9.801], [5.064, 1.409, 10.323], [8.26, 2.834, 10.381], [10.497, 0.306, 10.486], [3.236, 8.822, 3.357], [7.634, 10.807, 8.972], [1.619, 0.74, 7.631], [10.653, 3.022, 4.681], [5.27, 0.973, 3.338], [8.079, 8.956, 3.215]], "O": [[1.826, 3.564, 5.239], [7.164, 1.031, 10.722], [4.713, 7.804, 2.066], [3.46, 10.832, 3.009], [3.927, 2.645, 3.79], [6.707, 6.575, 9.965], [1.973, 2.386, 1.163], [6.733, 9.234, 10.391], [5.21, 2.169, 1.433], [7.902, 9.814, 7.159], [8.854, 4.343, 8.986], [7.876, 4.222, 1.023], [1.169, 9.067, 3.925], [3.151, 0.659, 6.321], [6.111, 3.39, 9.735], [2.184, 6.412, 5.686], [5.41, 7.953, 7.449], [5.045, 5.314, 4.922], [7.53, 7.23, 2.003], [7.386, 5.332, 6.678], [0.044, 3.843, 10.728], [4.594, 8.141, 4.786], [9.042, 2.239, 5.774], [6.03, 0.137, 5.255], [3.734, 5.18, 7.727], [10.471, 4.092, 2.897], [1.455, 0.065, 9.543], [5.639, 2.757, 6.748], [1.335, 5.4, 8.908], [2.692, 5.242, 2.757], [3.635, 5.079, 0.022], [10.138, 7.603, 6.161], [0.869, 10.346, 1.183], [6.631, 10.378, 2.439], [3.53, 2.397, 9.207], [9.413, 9.664, 9.617], [10.023, 6.757, 0.691], [9.213, 1.482, 8.958], [10.337, 4.624, 6.168], [0.816, 1.271, 3.996], [9.186, 7.138, 8.848], [0.905, 2.742, 7.915], [3.233, 8.055, 9.56], [4.287, 10.326, 0.043], [5.52, 0.143, 8.486], [2.095, 7.978, 1.487], [6.913, 2.3, 3.875], [0.225, 10.343, 6.76], [5.409, 4.882, 2.135], [9.545, 1.583, 0.986], [9.155, 9.386, 1.438], [7.807, 5.106, 3.947], [7.358, 7.742, 4.751], [9.076, 10.458, 4.21], [10.43, 6.817, 3.446]], "Zn": [[3.376, 6.515, 1.344], [1.822, 0.753, 2.313], [0.049, 2.861, 1.494], [2.598, 1.7, 4.841], [3.1, 6.182, 9.302], [7.902, 0.851, 5.049], [8.107, 0.313, 1.428], [0.02, 10.517, 4.835], [0.815, 7.617, 5.135], [0.92, 5.526, 3.125], [4.826, 3.628, 8.225], [5.599, 9.316, 1.161], [4.996, 0.978, 6.772], [6.735, 3.373, 2.338], [3.393, 4.454, 4.487], [7.598, 5.88, 8.439]]}}, "structure_relaxed_by_dft": {"cubic_cell_side_angstrom": 10.868, "positions_angstrom": {"In": [[6.297, 9.069, 5.961], [5.883, 5.052, 0.1], [9.646, 3.041, 7.577], [0.114, 8.45, 2.036], [5.963, 6.562, 3.407], [4.204, 6.681, 6.303], [1.507, 4.784, 6.898], [2.383, 9.505, 10.809], [9.757, 8.937, 7.646], [8.321, 7.937, 10.747], [6.66, 3.844, 5.363], [5.059, 8.975, 9.177], [8.863, 6.173, 5.476], [8.96, 5.604, 2.21], [1.848, 3.327, 9.876], [3.63, 3.508, 1.829], [10.338, 5.647, 9.789], [5.056, 1.4, 10.309], [8.245, 2.833, 10.364], [10.49, 0.319, 10.476], [3.239, 8.803, 3.351], [7.629, 10.797, 8.963], [1.63, 0.757, 7.633], [10.633, 3.017, 4.677], [5.264, 0.967, 3.336], [8.073, 8.941, 3.211]], "O": [[1.818, 3.567, 5.223], [7.153, 1.035, 10.71], [4.707, 7.784, 2.061], [3.459, 10.808, 2.999], [3.922, 2.633, 3.781], [6.654, 6.59, 9.938], [1.967, 2.381, 1.154], [6.735, 9.235, 10.388], [5.199, 2.16, 1.429], [7.896, 9.8, 7.148], [8.828, 4.346, 8.979], [7.863, 4.236, 1.006], [1.176, 9.059, 3.911], [3.148, 0.651, 6.307], [6.09, 3.388, 9.728], [2.188, 6.405, 5.669], [5.401, 7.934, 7.442], [5.059, 5.303, 4.923], [7.521, 7.213, 1.987], [7.397, 5.325, 6.661], [0.037, 3.835, 10.705], [4.597, 8.129, 4.78], [8.987, 2.279, 5.761], [6.018, 0.129, 5.242], [3.712, 5.165, 7.707], [10.459, 4.096, 2.9], [1.453, 0.056, 9.53], [5.653, 2.752, 6.747], [1.327, 5.404, 8.899], [2.686, 5.232, 2.758], [3.607, 5.047, 0.014], [10.144, 7.585, 6.186], [0.861, 10.333, 1.182], [6.624, 10.361, 2.45], [3.512, 2.368, 9.182], [9.409, 9.661, 9.608], [10.028, 6.754, 0.696], [9.207, 1.486, 8.944], [10.33, 4.627, 6.154], [0.804, 1.278, 3.99], [9.163, 7.136, 8.851], [0.902, 2.755, 7.908], [3.223, 8.052, 9.538], [4.282, 10.306, 0.04], [5.511, 0.129, 8.476], [2.092, 7.965, 1.481], [6.906, 2.291, 3.859], [0.24, 10.336, 6.758], [5.397, 4.875, 2.129], [9.53, 1.592, 0.987], [9.148, 9.373, 1.442], [7.802, 5.093, 3.934], [7.361, 7.726, 4.746], [9.072, 10.434, 4.215], [10.403, 6.818, 3.462]], "Zn": [[3.36, 6.499, 1.337], [1.818, 0.75, 2.312], [0.051, 2.868, 1.497], [2.588, 1.705, 4.838], [3.092, 6.182, 9.287], [7.895, 0.847, 5.043], [8.096, 0.318, 1.43], [0.029, 10.499, 4.832], [0.818, 7.621, 5.136], [0.924, 5.516, 3.178], [4.814, 3.621, 8.214], [5.588, 9.307, 1.168], [4.996, 0.97, 6.766], [6.733, 3.362, 2.321], [3.404, 4.446, 4.491], [7.57, 5.887, 8.422]]}}, "run_times": ["melt and quench on the learned potential PET-MAD-S 1.6, 2 runs (97 atoms): 3,447 to 5,410 s each on 16 vCPUs (AMD EPYC, Intel Xeon).", "r²SCAN response to a field in our DFT code, 4 runs (97 atoms): 27 to 47 s each on one H100."]}